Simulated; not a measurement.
{"formula": "Ca2Cu3Zn2", "space_group": "C2/m", "property": "electric field gradients and quadrupole couplings", "method": {"name": "r²SCAN", "program": "dft", "known_error": "In our tests on 74 crystals, 83 quadrupole couplings of various elements lay typically 10% from the measured ones, and within 25% four times in five, though small ones can be far off."}, "notes": ["The gradients are for atoms at rest. Vzz is the tensor's principal value of largest size. A coupling is the size of eQVzz/h, for the isotope's tabulated quadrupole moment Q (Stone, IAEA, INDC(NDS)-0833, 2021). A site's number counts its element's sites in the structure's order."], "caution": "Some of these results are doubtful; see the notes after them.", "structure": {"cell": {"a": 10.568, "b": 3.994, "c": 6.99, "beta": 117.65}, "sites": [["Ca", "4i", 0.3654, 0, 0.2465], ["Cu", "2a", 0, 0, 0], ["Cu", "4i", 0.1589, 0, 0.4252], ["Zn", "4i", 0.3693, 0, 0.7982]], "relaxed_in": "r²SCAN", "starting_structure": "a calculated one from the Alexandria database"}, "values": {"sites": {"Ca": {"Vzz_1e21_V_per_m2": -2.44, "asymmetry": 0.89, "isotope": "43Ca", "quadrupole_coupling_size_MHz": 2.4, "highest_NQR_line_MHz": 0.472}, "Cu1": {"Vzz_1e21_V_per_m2": 3.77, "asymmetry": 0.89, "Vzz_axis": "at 81° to its shortest bond (to Zn)", "isotope": "63Cu", "quadrupole_coupling_size_MHz": 20.0, "highest_NQR_line_MHz": 11.2}, "Cu2": {"Vzz_1e21_V_per_m2": 3.86, "asymmetry": 0.5, "Vzz_axis": "at 68° to its shortest bond (to Zn)", "isotope": "63Cu", "quadrupole_coupling_size_MHz": 20.6, "highest_NQR_line_MHz": 10.7}, "Zn": {"Vzz_1e21_V_per_m2": 6.7, "asymmetry": 0.07, "isotope": "67Zn", "quadrupole_coupling_size_MHz": 19.8, "highest_NQR_line_MHz": 5.92}}}, "ground_state": {"method": "r²SCAN", "program": "dft", "energy_above_hull_meV_per_atom": 47, "magnetic_order": "none"}, "notes_on_the_results": {"notes": ["By Löwdin's projections, Cu1's d orbitals hold 9.80 electrons, and dxy + dx²−y² − (dxz + dyz)/2 − dz² is −0.02, with z along the axis of Vzz; Cu2's d orbitals hold 9.80 electrons, and dxy + dx²−y² − (dxz + dyz)/2 − dz² is −0.01, with z along the axis of Vzz. These counts move charge from anions to cations, so they compare only between sites with like neighbours, and to about 0.03 electron. A positive imbalance makes Vzz more positive, but uneven p orbitals, which aren't counted, often outweigh it.", "At Ca and Zn, a coarser mesh of k-points may change the gradient by up to a quarter, or by 0.04 × 10²¹ V/m² where it is small.", "Where the asymmetry is near 1, Vzz's sign and axis say little."]}, "run_times": {"this_property": ["r²SCAN single point with electric field gradients, 2 runs (7 atoms): 20 s (1,536 k-points) and 35 s (3,240 k-points) on 16 vCPUs (AMD EPYC).", "r²SCAN single point (7 atoms, 756 k-points): 19 s on 16 vCPUs (AMD EPYC).", "Together these used 20 vCPU-minutes."]}}